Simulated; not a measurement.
{"formula": "YNiAl6", "space_group": "P4/mmm", "property": "orbital make-up of the electronic states", "method": {"name": "r²SCAN, with Löwdin's projections of the states", "program": "our DFT code", "known_error": "In our tests on 61 crystals, our DFT code and VASP agreed within 0.05 eV on a centre and 1 point on a share nine times in ten, but another choice of orbitals often changes a share by 10 to 60% of itself, and typically moves a centre by 0.1 eV, or by 0.3 for an early metal's d and 0.7 for a metal's p."}, "notes": ["Our DFT code projects the states on free atoms' orbitals, made orthogonal by Löwdin's method, and our own script averages over energy, so counts and shares are approximate.", "A shell's centre is the mean energy of the middle 80% of its filled states, over all its element's atoms, and its marks are the means around their 10% and 90% points. Its count includes its share of the bonds, so a formally empty shell has one too.", "Energies are from the Fermi level, and states are counted down to −12 eV, or −17 for Y 4d and Al 3p. A shell may have gaps between its marks, so its centre is a mean and needn't be a level. Weight in a distant band can pull a mark far out, and the centre too.", "Densities of states are of both spins, and are converged to about 5%, except beside narrow peaks and in dips. Those at the Fermi level are averaged over about 0.1 eV, so beside a steep edge they take in its tail.", "The rest of the states lies in shells that aren't named, such as most elements' outer s, or in no orbital, as between the atoms. Most metals' empty p shells aren't projected on, so their neighbours' counts and shares take in part of that weight.", "The d shell of Y is wide enough to take in part of the neighbours' states, so its weight in the filled states and at the Fermi level can be too high."], "structure": {"cell": {"a": 4.1, "c": 8.461}, "sites": [["Y", "1a", 0, 0, 0], ["Ni", "1b", 0, 0, 0.5], ["Al", "2h", 0.5, 0.5, 0.1463], ["Al", "4i", 0, 0.5, 0.3415]], "relaxed_in": "r²SCAN", "starting_structure": "a calculated one from the Alexandria database"}, "values": {"filled_shells": {"Y 4d": {"electrons_per_atom": 2.1, "centre_eV": -2.44, "lower_mark_eV": -6.2, "upper_mark_eV": -0.5}, "Ni 3d": {"electrons_per_atom": 8.9, "centre_eV": -2.64, "lower_mark_eV": -3.8, "upper_mark_eV": -1.6}, "Al 3p": {"electrons_per_atom": 2.2, "centre_eV": -3.61, "lower_mark_eV": -7.7, "upper_mark_eV": -0.9}}, "states_at_the_fermi_level_per_eV_per_atom": 0.18, "mean_states_per_eV_per_atom_in_ranges_from_the_fermi_level": {"−1.5 to 0 eV": 0.34, "−0.3 to 0 eV": 0.23, "0 to 0.3 eV": 0.15, "0 to 1.5 eV": 0.41}, "shares_at_the_fermi_level_percent": {"Al 3p": 58, "Y 4d": 21, "Ni 3d": 6, "the rest": 15}, "states_at_the_fermi_level_per_eV_per_atom_of_its_element": {"Y 4d": 0.3, "Ni 3d": 0.081, "Al 3p": 0.14}}, "ground_state": {"method": "r²SCAN", "program": "our DFT code", "energy_above_hull_meV_per_atom": 50, "magnetic_order": "none"}, "notes_on_the_results": {"notes": ["Within 1.5 eV of the Fermi level the density of states, per eV and atom and averaged over about 0.1 eV, is highest (0.68) at +1.10 eV. Within 1.5 eV of the Fermi level it is lowest (0.14) at +0.25 eV."]}, "run_times": {"this_property": ["Our DFT code, r²SCAN single point with density of states (8 atoms, 405 k-points, 2,048-point k-mesh for the density of states): 8 s on 16 vCPUs (AMD EPYC)."]}}